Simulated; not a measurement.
{"step": "a step that breaks As100–As103 and As100–H249 and forms As97–As100 and As103–H249, which the search gave in place of As–As + HCl → As–Cl + H–As", "site": "one of the stack's own As–As bonds", "place": "1.2 Å into the In₀.₅Ga₀.₅As from interface 1, the upper As-terminated (001) face of In₀.₅Ga₀.₅As under Al₂O₃", "stack": "Al₂O₃ on As-terminated In₀.₅Ga₀.₅As(001)", "model": "The clean cell has 247 atoms and is 11.8 × 11.7 Å in the plane. It repeats 20 Å of In₀.₅Ga₀.₅As and 12 Å of amorphous Al₂O₃, with no vacuum. The cell is a periodic stack of 20 Å of In₀.₅Ga₀.₅As(001), at its own r²SCAN lattice in the plane, and 12 Å of amorphous Al₂O₃, of about 3.2 g/cm³. The alloy is ordered, with In and Ga in alternate planes that are normal to the interface. The channel's two faces have 13 As–Al and 4 As–H bonds, and 4 As–As between their own atoms. The film has just enough oxygen to close every shell. The learned potentials NEP89 and PET-MAD melted the film and cooled it over about 110 ps, with restraints that kept the faces' chosen bonds, the layers and a small dipole, and kept it from crystallising. It was chosen from several such quenches for a clean gap and a weak field in the channel, in r²SCAN. r²SCAN made and undid 12 defects in it, to let it settle, and relaxed its atoms and its period. A real interface has many local structures, and this is only one model. Its faces' As was allowed to bond to the film's metal but not to O, which sets a large dipole. Seven As atoms there are threefold. In HSE06 the film's bands, and probably its defects' levels with them, lie 1.7 eV lower against the channel than on a cation-terminated (001) face, and the barrier for electrons is 1.1 eV in place of 2.8. Measured barriers are nearer the latter.", "method": "Plane-wave PAW DFT in our DFT code, with waves that fade out about a cutoff of 510 eV and end at 561, the one k-point (¼, ¼, ¼) and 0.01 eV of Gaussian smearing. A model of springs sketched routes for this step, with its possible partners and the sides from which they meet. PET-MAD and another learned potential followed those, and proposed 5 routes. The meta-GGA r²SCAN took a single point at each one's top, and relaxed the ends of each, with all atoms free in a fixed lattice. It ran a climbing-image nudged elastic band of five inner images on 3 of them, and the one with about the lowest top is given, with a preference for the named bonds and for low ends. The screened hybrid HSE06 then relaxed that route's ends and band again. The values in the double range-separated hybrid HISS are single points on HSE06's structures. The values in r²SCAN+rVV10 and the GGA RPBE are single points on r²SCAN's structures. The periodic images of each stage's fitted dipole are removed by this study's own model of layered dielectrics. Every functional's start, top and end were solved with a search for lower electronic states. This is one step at one site of one model, and another mechanism can be lower. The energies have no vibrations, tunnelling or temperature.", "known_errors": "Against 10 measured activation energies of H₂'s reaction with dangling bonds and of the H's loss, with zero-point terms, HSE06 was 0.35 eV off on average (16% of their size). That missed our marks, but beat predicting no change between like cases. The others' mean misses were: HISS 0.36 eV (17%), r²SCAN 0.39 eV (18%). At the Si and Ge of a channel, its barriers counted from H₂ in the gas were on average 0.33 eV too low (21%), and its energies to free an H atom 0.48 eV too high (18%). Some of the measured barriers count from H₂ dissolved in the oxide, which could move that first error by 0.1 eV (6%) either way. Those are all in Si, SiGe, SiC or SiO₂, and no other material's, passivant's or step's energy was checked. In 162 cases drawn at random, a wider search from another seed found a top over 0.1 eV lower in r²SCAN for 11, by up to 1.05 eV (65% of its barrier). In 124 cases, VASP's r²SCAN barrier on the same structures differed by 0.01 eV on average (0.9%).", "notes": ["The path was begun for the named step, so a more direct one between these ends can be much lower.", "In HSE06 and r²SCAN the step between the relaxed ends differs from its name, as As100–H249 also breaks, Cl248–H249 is parted at both ends, As97–As100 also forms and As100–Cl248 is parted at both ends.", "In HSE06 and r²SCAN no part of the molecule ends on the bond's own As100."], "conventions": "The reaction energy is the end's less the start's. Each is this route's own local minimum, with the reactants or the products side by side, and their lowest form can lie well under it. Atoms keep their numbers in the clean stack, but for added ones and the site's own H, which follow those, and z runs across the layers. Each near atom is given in one periodic image, so a bond may cross the cell's edge. An IAO charge is an atom's charge in our DFT code's intrinsic atomic orbitals.", "bonds_in_HSE06": {"broken": ["As100–As103", "As100–H249"], "formed": ["As97–As100", "As103–H249"]}, "barrier_eV": {"HSE06": 1.68, "HISS": 1.88, "r²SCAN": 1.65, "r²SCAN+rVV10": 1.63, "RPBE": 1.5}, "reverse_barrier_eV": {"HSE06": 2.45, "HISS": 2.71, "r²SCAN": 2.43, "r²SCAN+rVV10": 2.39, "RPBE": 2.23}, "reaction_energy_eV": {"HSE06": -0.76, "HISS": -0.82, "r²SCAN": -0.77, "r²SCAN+rVV10": -0.77, "RPBE": -0.73}, "eV over the neutral site alone and HCl in the gas": {"start": {"HSE06": -0.63, "HISS": -0.83, "r²SCAN": -0.85, "r²SCAN+rVV10": -1.14, "RPBE": 0.11}, "top": {"HSE06": 1.06, "HISS": 1.05, "r²SCAN": 0.8, "r²SCAN+rVV10": 0.48, "RPBE": 1.61}, "end": {"HSE06": -1.39, "HISS": -1.66, "r²SCAN": -1.63, "r²SCAN+rVV10": -1.91, "RPBE": -0.62}}, "agreement_of_the_functionals": {"spread_of_the_barrier": "0.38 eV, or 23% of HSE06's barrier", "all_give_the_reaction_energy_one_sign": true}, "paths": {"HSE06": {"distance_along_it_angstrom": [0.0, 1.36, 2.87, 4.19, 5.66, 7.28, 9.37], "uncorrected_energy_eV": [0.0, 0.58, 1.43, 1.68, 0.71, 0.47, -0.76], "lengths_angstrom": {"As97–As100": [3.77, 3.84, 3.73, 3.52, 3.49, 2.52, 2.48], "As100–As103": [2.5, 2.48, 2.53, 2.53, 2.5, 3.5, 4.23], "As100–Cl248": [3.37, 3.55, 3.39, 3.32, 3.44, 3.92, 3.66], "As100–H249": [1.51, 1.51, 2.12, 2.65, 2.99, 2.8, 2.85], "As103–H249": [3.16, 3.04, 2.97, 1.95, 1.55, 1.53, 1.51], "Cl248–H249": [3.2, 2.75, 1.35, 1.52, 2.5, 2.53, 3.44]}}, "r²SCAN": {"distance_along_it_angstrom": [0.0, 1.36, 2.79, 4.05, 5.4, 6.94, 8.81], "uncorrected_energy_eV": [0.0, 0.58, 1.43, 1.64, 0.73, 0.37, -0.77], "lengths_angstrom": {"As97–As100": [3.76, 3.83, 3.74, 3.53, 3.49, 2.52, 2.49], "As100–As103": [2.52, 2.5, 2.55, 2.56, 2.52, 3.65, 4.24], "As100–Cl248": [3.36, 3.54, 3.36, 3.31, 3.48, 3.84, 3.63], "As100–H249": [1.52, 1.52, 2.01, 2.67, 2.91, 2.73, 2.87], "As103–H249": [3.17, 3.06, 2.9, 1.97, 1.54, 1.54, 1.51], "Cl248–H249": [3.17, 2.73, 1.39, 1.5, 2.42, 2.53, 3.41]}}}, "hydrogen's_vibrations_in_r²SCAN": {"moving_atoms_with_all_others_held": ["H249"], "harmonic_modes_per_cm": {"start": [534, 616, 2118], "top": [231, 677, 763], "end": [575, 610, 2142]}, "note": "The top's unstable mode needs atoms that are held here, so it isn't among these, and the top's zero-point term keeps a mode too many.", "zero_point_energy_to_add_eV": {"barrier": {"H": -0.099, "D": -0.07}, "reverse_barrier": {"H": -0.103, "D": -0.073}, "reaction_energy": {"H": 0.004, "D": 0.003}}}, "rates": {"about": "Estimates as (kT/h) exp(−barrier/kT), with any zero-point term above, and with no entropy or tunnelling. They are for atoms that already lie as at that end, so the supply of a reactant isn't in them. A barrier under 0.15 eV has none, nor has a path with no top between its ends, or an end that is held or that lies over a dip. The isotope ratio is from the harmonic partition functions of the modes above. An error of 0.1 eV is a factor of 18 at 125 °C, and of 6 at 400 °C.", "forward at 125 °C": {"log10_per_second": {"HSE06": -7.1, "HISS": -9.6, "r²SCAN": -6.7, "r²SCAN+rVV10": -6.5, "RPBE": -4.8}, "spread_in_decades": 4.8, "rate_over_that_with_D_for_every_moving_H": 2.0}, "forward at 400 °C": {"log10_per_second": {"HSE06": 1.3, "HISS": -0.2, "r²SCAN": 1.5, "r²SCAN+rVV10": 1.7, "RPBE": 2.7}, "spread_in_decades": 2.9, "rate_over_that_with_D_for_every_moving_H": 1.4}, "reverse at 125 °C": {"log10_per_second": {"HSE06": -16.8, "HISS": -20.1, "r²SCAN": -16.5, "r²SCAN+rVV10": -16.0, "RPBE": -14.0}, "spread_in_decades": 6.1, "rate_over_that_with_D_for_every_moving_H": 2.0}, "reverse at 400 °C": {"log10_per_second": {"HSE06": -4.4, "HISS": -6.4, "r²SCAN": -4.3, "r²SCAN+rVV10": -4.0, "RPBE": -2.8}, "spread_in_decades": 3.6, "rate_over_that_with_D_for_every_moving_H": 1.4}}, "electrons_in_HSE06": {"gap of In₀.₅Ga₀.₅As, eV": 0.52, "start": {"iao_charges": {"Cl248": -0.31, "H249": -0.01, "As100": 0.14, "As103": -0.17}, "localised orbitals over the valence edge of In₀.₅Ga₀.₅As": [{"eV": 1.84, "spin": "both", "filling": 0.0, "largest_shares": {"As103": 0.1, "As100": 0.08, "Ga92": 0.07, "Ga96": 0.04}}]}, "top": {"iao_charges": {"Cl248": -0.21, "H249": 0.15, "As100": -0.12, "As103": -0.26}}, "end": {"iao_charges": {"Cl248": -0.3, "H249": 0.0, "As100": -0.13, "As103": -0.12}}}, "ends_in_HSE06": {"start": [{"atom": "Cl248", "bonds_angstrom": {"Al135": 2.187}}, {"atom": "H249", "bonds_angstrom": {"As100": 1.514}}, {"atom": "As100", "bonds_angstrom": {"H249": 1.514, "As103": 2.499, "Ga92": 2.568, "In93": 2.646}, "bond_angles_degrees": [100.8, 105.8, 108.3, 112.9, 113.6, 115.0]}, {"atom": "As103", "bonds_angstrom": {"Al171": 2.473, "As100": 2.499, "Ga96": 2.627, "In95": 2.702}, "bond_angles_degrees": [99.2, 104.1, 111.2, 111.7, 113.2, 115.9]}], "end": [{"atom": "Cl248", "bonds_angstrom": {"Al135": 2.184}}, {"atom": "H249", "bonds_angstrom": {"As103": 1.514}}, {"atom": "As100", "bonds_angstrom": {"Ga92": 2.476, "As97": 2.483, "In93": 2.654}, "bond_angles_degrees": [97.6, 98.5, 99.6]}, {"atom": "As103", "bonds_angstrom": {"H249": 1.514, "Al171": 2.463, "Ga96": 2.515, "In95": 2.666}, "bond_angles_degrees": [97.2, 97.5, 101.9, 115.5, 117.5, 120.1]}]}, "near_atoms_in_HSE06_angstrom": {"start": {"H249": [-0.32, 2.56, 0.57], "Cl248": [-1.49, -0.39, 0.16], "As103": [1.9, 0.77, -0.78], "In95": [0.82, -1.51, -1.73], "As100": [0.03, 2.43, -0.9], "Al171": [2.25, 0.74, 1.67], "O246": [2.22, -1.19, 1.59], "O151": [0.82, 0.41, 2.88], "Ga92": [-2.05, 1.61, -2.16], "O128": [-0.76, -2.03, 2.4], "As84": [-0.68, -0.07, -3.38], "Al135": [-1.51, -2.49, 0.79], "O170": [-1.99, 0.32, 3.27], "O145": [2.24, 2.54, 1.92], "Al200": [-2.47, -1.38, 2.89], "H105": [-3.81, 0.78, 0.64], "As99": [-4.13, 0.93, -0.82], "O153": [-3.15, -2.53, 1.52], "Al117": [1.05, 3.77, 2.56], "O191": [4.11, 0.38, 2.16], "O232": [0.07, 2.92, 3.82], "In93": [1.08, 4.62, -1.94], "Ga96": [4.03, 1.65, -2.04], "As87": [2.67, 3.15, -3.44], "O201": [0.01, 4.99, 2.01], "As97": [-2.56, 5.12, -0.45]}, "top, those over 0.1 Å from the start": {"H249": [0.0, 0.0, 0.0], "Cl248": [-1.45, -0.36, 0.28], "As103": [1.62, 0.83, -0.68], "As100": [-0.15, 2.62, -0.4], "Ga92": [-1.93, 1.81, -1.98], "O128": [-0.79, -2.11, 2.48], "As84": [-0.74, 0.02, -3.32], "Al135": [-1.61, -3.16, 1.21], "Al200": [-2.5, -1.3, 2.81], "Al117": [0.96, 3.69, 2.42], "In93": [0.93, 4.46, -1.88], "Ga96": [4.17, 1.69, -2.13], "O201": [-0.14, 4.95, 2.09]}, "end, those over 0.1 Å from the start": {"H249": [1.16, 1.63, -1.12], "Cl248": [-1.37, -0.3, 0.19], "As103": [2.19, 0.57, -0.77], "As100": [-1.02, 3.3, -0.37], "Ga92": [-2.05, 1.84, -2.08], "As84": [-0.69, 0.06, -3.25], "In93": [0.87, 4.44, -1.84], "Ga96": [4.12, 1.56, -2.06], "As87": [2.63, 3.1, -3.32], "As97": [-2.65, 5.17, -0.44]}}, "other_routes_in_r²SCAN": ["Both its ends relaxed to the same bonds.", "Its top lies 0.02 eV over the given one's, and in it As98–H249 also breaks, Cl248–H249 doesn't change as named, As97–As100 also forms and As100–Cl248 doesn't change as named.", "Its top lies 0.04 eV under the given one's, and in it As97–As100 also breaks, As100–H249 also breaks, As100–As103 doesn't change as named and Cl248–H249 doesn't change as named."], "run_times": ["r²SCAN relaxation in our DFT code (247 atoms): 162 s on 16 vCPUs (AMD EPYC).", "r²SCAN single point with a search for lower states in our DFT code, 4 runs (247 to 249 atoms): 108 to 128 s each on 32 vCPUs (AMD EPYC).", "sketches of the reaction's routes from a model of springs: 3 s on 2 vCPUs (AMD EPYC).", "searches for saddles and their ends with a learned potential, and not DFT (249 atoms): 41 s on one shared H100.", "r²SCAN single point in our DFT code, 5 runs (249 atoms): 73 to 371 s each on 16 vCPUs (Intel Xeon).", "r²SCAN relaxation of a reaction's end in our DFT code, 10 runs (249 atoms): 189 to 988 s each on 16 vCPUs (AMD EPYC, Intel Xeon, Intel Xeon 6975P-C).", "search of the reaction's routes with the learned potential PET-MAD (249 atoms): 721 s on 16 vCPUs (AMD EPYC).", "r²SCAN elastic band in our DFT code, 3 runs (249 atoms): 829 to 2,871 s each on 32 vCPUs (AMD EPYC, Intel Xeon).", "HSE06 relaxation in our DFT code (247 atoms): 280 s on 32 vCPUs (AMD EPYC).", "HSE06 single point with a search for lower states in our DFT code (247 atoms): 54 s on one H200.", "HSE06 relaxation of a reaction's end in our DFT code (249 atoms): 584 s on 32 vCPUs (Intel Xeon).", "HSE06 relaxation of a reaction's end in our DFT code (249 atoms): 19 s on one H100.", "HSE06 elastic band in our DFT code (249 atoms): 171 s on one H100.", "HSE06 single point with a search for lower states in our DFT code, 3 runs (249 atoms): 56 to 62 s each on one H100.", "HISS single point with a search for lower states in our DFT code, 3 runs (249 atoms): 70 to 98 s each on one H100.", "HISS single point with a search for lower states in our DFT code (247 atoms): 81 s on one H200.", "RPBE single point with a search for lower states in our DFT code, 4 runs (247 to 249 atoms): 78 to 367 s each on 32 vCPUs (AMD EPYC, Intel Xeon).", "r²SCAN+rVV10 single point with a search for lower states in our DFT code, 4 runs (247 to 249 atoms): 88 to 177 s each on 32 vCPUs (AMD EPYC, Intel Xeon).", "r²SCAN displacements of hydrogen in our DFT code, 3 runs (249 atoms): 291 to 393 s each on 16 vCPUs (AMD EPYC, Intel Xeon, Intel Xeon 6975P-C)."]}